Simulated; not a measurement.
{"formula": "MgB2", "space_group": "P6/mmm", "property": "the elastic constants, and the bulk, shear and Young's moduli", "method": {"name": "small strains, starting from the crystal as relaxed in vdW-DF2", "program": "VASP 6.6.1", "run_in": "vdW-DF2", "as_run": ["VASP strained the relaxed crystal, in vdW-DF2."], "in_general": "The cell is strained slightly along each independent direction, its atoms are relaxed, and the elastic constants are read from the stresses, in the ground state's own method and magnetic order. The moduli are Hill's means for a dense polycrystal at 0 K. They say how a perfect crystal gives at first, and nothing of when it yields or breaks. Our DFT code, VASP or ABINIT gives the forces and stresses, and our own scripts fit the constants to them. Outside our DFT code they also relax the atoms, and they correct VASP's stress for its cutoff."}, "notes": ["VASP strained the relaxed crystal, in vdW-DF2."], "structure": {"cell": {"a": 3.085, "c": 3.547}, "sites": [["Mg", "1a", 0, 0, 0], ["B", "2d", "1/3", "2/3", 0.5]], "relaxed_in": "vdW-DF2", "starting_structure": "a measured one from the Crystallography Open Database"}, "values": {"bulk_modulus_in_GPa": 141, "shear_modulus_in_GPa": 107, "Young's_modulus_in_GPa": 256}, "notes_on_the_results": {"notes": ["Elastic constants in GPa (atoms relaxed under strains of about 2%, x along a and y in the plane of a and b): C₁₁ = 408, C₁₂ = 53.9, C₁₃ = 28.4, C₃₃ = 263, C₄₄ = 55.6.", "A polycrystal, by Hill's mean: bulk modulus 141 GPa, shear modulus 107 GPa, Young's modulus 256 GPa, Poisson's ratio 0.20."]}, "run_times": {"this_calculation": ["The learned potential PET-OMat, finite-difference Hessian to precondition DFT's relaxation, 4 runs (3 atoms): 1 to 10 s each on 4 vCPUs (AMD EPYC), summing to 19 s.", "VASP, vdW-DF2 relaxation in a fixed cell for the elastic constants, 4 runs (3 atoms, 12,096 k-points): from 37 s (1 step) to 8.7 min (5 steps) on 16 vCPUs, summing to 13 min.", "Together these used 3.6 vCPU-hours."]}}